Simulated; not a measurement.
{"formula": "La2Pd2O5", "space_group": "P4_2/m", "property": "effective masses", "method": {"name": "r²SCAN without spin–orbit coupling or phonons, as the bare bands' conductivity masses, averaged over each edge's carriers at 300 K", "program": "The DFT code and BoltzTraP2 26.3.1"}, "notes": ["A carrier's mass is the harmonic mean over directions.", "The distance to the next band is the least at one k-point, among the states within 0.1 eV of the edge.", "Coordinates of k are in the reciprocal axes of the conventional cell.", "The remaining notes are on the crystal's structure and ground state.", "In our tests on compounds of Rh, Ir, Pd, Pt or Au with oxygen or a halogen, the gap in r²SCAN was typically 30 to 50% narrower than HSE06's, which may itself be too wide."], "caution": "Some of these results are doubtful; see the notes after them.", "values": {"electron_mass_mₑ": 1.5, "electron_masses_by_direction_mₑ": {"in the ab plane": 1.9, "along c": 1.1}, "electron_density_of_states_mass_mₑ": 1.4, "effective_density_of_conduction_states_at_300_K_per_cm3": 4.3e+19, "conduction_bottom_at": "Γ", "distance_to_the_next_conduction_band_eV": 0.99, "hole_mass_mₑ": 4.7, "hole_masses_by_direction_mₑ": {"in the ab plane": 7.2, "along c": 2.7}, "hole_density_of_states_mass_mₑ": 8.7, "effective_density_of_valence_states_at_300_K_per_cm3": 6.4e+20, "valence_top_at": "near k = (0.44, 0.22, 0)", "distance_to_the_next_valence_band_eV": 0.0}, "structure": {"cell": {"a": 6.711, "c": 5.625}, "sites": [["La", "4j", 0.1079, 0.2632, 0], ["Pd", "4j", 0.4052, 0.6898, 0], ["O", "2e", 0, 0, 0.25], ["O", "8k", 0.2018, 0.5944, 0.2423]], "relaxed_in": "r²SCAN", "starting_structure": "a measured one from the Crystallography Open Database"}, "ground_state": {"method": "r²SCAN", "program": "dft", "energy_above_hull_meV_per_atom": 0, "magnetic_order": "none"}, "notes_on_the_results": {"notes": ["The gap of these bands, 1.47 eV, is well under HSE06's with spin–orbit coupling, 2.85, so their edges may be other states than the real ones, or have other shapes."], "on_the_method": {"known_error": "We have no test on bands as narrow as its holes', whose masses depend strongly on the functional, and whose real carriers often hop as small polarons."}}, "run_times": {"this_property": ["r²SCAN single point with band energies, 2 runs (18 atoms, 36 k-points): 10 s (bands at 33 k-points) and 10 s (bands at 1 k-point) on 4 vCPUs.", "r²SCAN single point with band energies, 4 runs (18 atoms, 36 k-points): from 13 s (bands at 256 k-points) to 35 s (bands at 320 k-points) on 16 vCPUs (AMD EPYC), summing to 96 s.", "BoltzTraP2, band interpolation and Boltzmann transport (18 atoms, 7 bands, 461 irreducible k-points): 4 s on 4 vCPUs (Intel Xeon).", "Together these used 27 vCPU-minutes."]}}